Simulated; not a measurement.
{"formula": "Sr2Sn3O8", "space_group": "P6_3mc", "property": "Raman spectrum", "method": {"name": "harmonic modes at Γ, from force constants, Born charges and Raman tensors by perturbation theory in r²SCAN, with Placzek's formula for a powder's areas at 532 nm and 300 K, off resonance", "program": "The DFT code, with our own scripts for the modes, their symmetries and their areas", "known_error": "In our tests on 40 insulators, half of 110 measured Raman lines were met within 1.4%, and nine in ten within 7%; the line of largest area was the one that is measured strongest in 8 of 10 crystals (whose spectra we took from memory), and no efficiency was set against a measured one."}, "notes": ["Strongest means of largest area. Widths aren't calculated, and a narrow line may stand taller.", "Only a few kinds of bond are examined in naming a mode's motion, so it may also stretch others.", "Polar modes are given at their transverse frequencies, with only the Raman area that is scattered within about 15 cm⁻¹ of those. Their longitudinal and oblique waves scatter at other frequencies, and are left out of the lines, the total and the shares.", "Stability away from Γ wasn't calculated.", "The values leave out spin–orbit coupling.", "The remaining notes are on the crystal's structure and ground state.", "The gap in r²SCAN is typically 20 to 30% too narrow, by our tests."], "caution": "Some of these results are doubtful; see the notes after them.", "values": {"lines_allowed_by_symmetry": 34, "strongest_line_cm-1": 632, "strongest_line_percent_of_area": 22, "strongest_line_efficiency_1e-9_per_cm_per_sr": 38, "total_efficiency_1e-9_per_cm_per_sr": 170, "lines": [{"frequency_cm-1": 47, "symmetry": "E2", "area_percent_of_strongest": null, "kinetic_energy_and_motion": "Sn 67%, O 20%"}, {"frequency_cm-1": 103, "symmetry": "E2", "area_percent_of_strongest": "<1", "kinetic_energy_and_motion": "Sr 79%"}, {"frequency_cm-1": 120, "symmetry": "E1", "area_percent_of_strongest": 1, "kinetic_energy_and_motion": "Sr 51%, Sn 38%"}, {"frequency_cm-1": 127, "symmetry": "E1", "area_percent_of_strongest": "<1", "kinetic_energy_and_motion": "Sn 61%, Sr 33%"}, {"frequency_cm-1": 133, "symmetry": "E2", "area_percent_of_strongest": "<1", "kinetic_energy_and_motion": "Sn 51%, Sr 32%, O 16%"}, {"frequency_cm-1": 133, "symmetry": "A1", "area_percent_of_strongest": 74, "kinetic_energy_and_motion": "Sr 86%"}, {"frequency_cm-1": 144, "symmetry": "E2", "area_percent_of_strongest": 2, "kinetic_energy_and_motion": "Sn 53%, Sr 43%"}, {"frequency_cm-1": 155, "symmetry": "E1", "area_percent_of_strongest": 9, "kinetic_energy_and_motion": "Sr 64%, Sn 29%"}, {"frequency_cm-1": 173, "symmetry": "A1", "area_percent_of_strongest": 2, "kinetic_energy_and_motion": "Sr 77%"}, {"frequency_cm-1": 217, "symmetry": "E2", "area_percent_of_strongest": 10, "kinetic_energy_and_motion": "O 84%"}, {"frequency_cm-1": 220, "symmetry": "E1", "area_percent_of_strongest": "<1", "kinetic_energy_and_motion": "O 83%"}, {"frequency_cm-1": 247, "symmetry": "E1", "area_percent_of_strongest": "<1", "kinetic_energy_and_motion": "Sn 65%, O 24%"}, {"frequency_cm-1": 251, "symmetry": "E2", "area_percent_of_strongest": "<1", "kinetic_energy_and_motion": "Sn 63%, O 20%, Sr 17%"}, {"frequency_cm-1": 289, "symmetry": "A1", "area_percent_of_strongest": "<1", "kinetic_energy_and_motion": "Sn 58%, O 38%"}, {"frequency_cm-1": 303, "symmetry": "E1", "area_percent_of_strongest": "<1", "kinetic_energy_and_motion": "O 91%"}, {"frequency_cm-1": 312, "symmetry": "E2", "area_percent_of_strongest": "<1", "kinetic_energy_and_motion": "O 91%"}, {"frequency_cm-1": 339, "symmetry": "E2", "area_percent_of_strongest": 1, "kinetic_energy_and_motion": "O 92%; stretches Sn–O"}, {"frequency_cm-1": 342, "symmetry": "E1", "area_percent_of_strongest": 7, "kinetic_energy_and_motion": "O 92%; stretches Sn–O"}, {"frequency_cm-1": 352, "symmetry": "A1", "area_percent_of_strongest": 6, "kinetic_energy_and_motion": "O 53%, Sn 44%"}, {"frequency_cm-1": 383, "symmetry": "E2", "area_percent_of_strongest": 3, "kinetic_energy_and_motion": "O 82%, Sn 18%; stretches Sn–O"}, {"frequency_cm-1": 383, "symmetry": "E1", "area_percent_of_strongest": "<1", "kinetic_energy_and_motion": "O 83%, Sn 17%; stretches Sn–O"}, {"frequency_cm-1": 415, "symmetry": "A1", "area_percent_of_strongest": 6, "kinetic_energy_and_motion": "O 91%"}, {"frequency_cm-1": 451, "symmetry": "A1", "area_percent_of_strongest": 29, "kinetic_energy_and_motion": "O 93%"}, {"frequency_cm-1": 477, "symmetry": "A1", "area_percent_of_strongest": 7, "kinetic_energy_and_motion": "O 87%; stretches Sn–O"}, {"frequency_cm-1": 479, "symmetry": "E2", "area_percent_of_strongest": 51, "kinetic_energy_and_motion": "O 98%; stretches Sn–O"}, {"frequency_cm-1": 483, "symmetry": "E1", "area_percent_of_strongest": 53, "kinetic_energy_and_motion": "O 98%; stretches Sn–O"}, {"frequency_cm-1": 512, "symmetry": "E1", "area_percent_of_strongest": 7, "kinetic_energy_and_motion": "O 93%; stretches Sn–O"}, {"frequency_cm-1": 515, "symmetry": "E2", "area_percent_of_strongest": 2, "kinetic_energy_and_motion": "O 93%; stretches Sn–O"}, {"frequency_cm-1": 538, "symmetry": "E2", "area_percent_of_strongest": "<1", "kinetic_energy_and_motion": "O 92%; stretches Sn–O"}, {"frequency_cm-1": 538, "symmetry": "E1", "area_percent_of_strongest": 11, "kinetic_energy_and_motion": "O 92%; stretches Sn–O"}, {"frequency_cm-1": 583, "symmetry": "E2", "area_percent_of_strongest": "<1", "kinetic_energy_and_motion": "O 99%; stretches Sn–O"}, {"frequency_cm-1": 584, "symmetry": "E1", "area_percent_of_strongest": 10, "kinetic_energy_and_motion": "O 100%; stretches Sn–O"}, {"frequency_cm-1": 600, "symmetry": "A1", "area_percent_of_strongest": 49, "kinetic_energy_and_motion": "O 97%; stretches Sn–O"}, {"frequency_cm-1": 632, "symmetry": "A1", "area_percent_of_strongest": 100, "kinetic_energy_and_motion": "O 99%; stretches Sn–O"}], "optical_modes_by_where_symmetry_allows_them": {"Raman": "13E2", "Raman and infrared": "9A1 + 12E1", "neither Raman nor infrared": "3A2 + 10B1 + 3B2"}, "mean_electronic_permittivity": 3.4}, "structure": {"cell": {"a": 6.429, "c": 11.265}, "sites": [["Sr", "2b", "1/3", "2/3", 0], ["Sr", "2b", "1/3", "2/3", 0.3971], ["Sn", "6c", 0.1644, 0.8356, 0.6816], ["O", "2a", 0, 0, 0.083], ["O", "2b", "1/3", "2/3", 0.7815], ["O", "6c", 0.1568, 0.8432, 0.2706], ["O", "6c", 0.4758, 0.5242, 0.5818]], "relaxed_in": "r²SCAN", "starting_structure": "a calculated one from the Alexandria database"}, "ground_state": {"method": "r²SCAN", "program": "dft", "energy_above_hull_meV_per_atom": 126, "magnetic_order": "none"}, "notes_on_the_results": {"notes": ["Its lines under 50 cm⁻¹ aren't counted among the strongest, in the shares or in the efficiencies. They lie close to the laser's own line, and their areas go nearly as the inverse square of an unsure frequency. As calculated, and in percent of the strongest line above 50 cm⁻¹, the area is 1 at 47 cm⁻¹.", "The line at 133 cm⁻¹ is 74% as strong as the strongest, so the calculation's error could make them change places.", "In the vibration at 632 cm⁻¹, with the largest move of an atom taken as 0.1 Å, the first-order changes of length include +0.01 to +0.06 Å for Sn–O (2.05 to 2.19 Å long, and changing most at 2.08) and −0.10 to +0.01 Å for Sr–O (2.32 to 2.62 Å long, and changing most at 2.32).", "For the three strongest lines above 50 cm⁻¹, the sites with at least 15% of the kinetic energy are: O4 (77%) and O2 (17%) in the A1 line at 632 cm⁻¹; Sr1 (75%) in the A1 line at 133 cm⁻¹; O4 (71%) and O3 (24%) in the E1 line at 483 cm⁻¹. An element's sites are numbered in the structure's order.", "With a least direct gap of only 2.66 eV in r²SCAN, the Raman strengths are rough, and in our test a gap of 1.2 eV gave ZnO the wrong strongest line. They grow fast as a gap narrows, so any error in the gap shows in them, and a laser of 2.33 eV that is near the real gap, or above it, gives other strengths, by resonance.", "The remaining notes are on the crystal's structure and ground state.", "Another structure of this formula, one built by analogy in space group C2/m, lies 106 meV per atom below the crystal."]}, "run_times": {"this_property": ["r²SCAN DFPT Γ-point phonons, permittivity and Born charges with their ground state (26 atoms, 75 k-points, further k-points of its own for the field's response): 2.0 min on 16 vCPUs (AMD EPYC).", "r²SCAN DFPT Raman tensors and χ⁽²⁾ with their ground state (26 atoms, 32 k-points, 75-point k-mesh for the density and further k-points of its own for the field's response): 3.7 min on 16 vCPUs (Intel Xeon).", "Together these used 91 vCPU-minutes."]}}